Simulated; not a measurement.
{"formula": "BaCaZn2", "space_group": "Amm2", "property": "optical response and colour of a metal", "method": {"name": "r²SCAN", "program": "dft", "known_error": "In our tests on 21 metals, its reflectance near 633 nm missed the measured one by 4 percentage points in the median, but by 19 to 28 in copper, TiN and AuAl₂, and in an earlier test by 38 in VN."}, "notes": ["The spectrum is that of independent particles, without local fields or spin–orbit coupling. The free electrons' damping isn't calculated, but taken as 0.1 eV. The transitions between bands are smeared by 0.1 eV, and their lifetimes, which would smooth peaks and dips, are left out.", "A reflectance is a flat surface's at normal incidence, and the colour is that of its mirror reflection in daylight. They and ε are means over polarisations. The film is free-standing and has that mean ε, and the sunlight is AM1.5G. The sphere is far smaller than the wavelength, and a value for a range is a mean over photon energy.", "These are the figures of the magnetic order that is given, and can change much with that order. The plasma energy and colour can be far off if the moments are false.", "The lowest plasmon is taken as the first energy at which ε₁ rises through zero with an ε₂ under 2, or under 5 if that zero is sharp. The strongest peak of energy loss can lie far higher. Over 8 eV ε₁ often grazes zero, so the plasmon can be many eV wide, and another zero could have counted. Its energy hasn't been tested against measurement."], "caution": "The crystal's structure or ground state is in some doubt; see the notes after the results.", "structure": {"cell": {"a": 4.599, "b": 4.642, "c": 11.74}, "sites": [["Ba", "2a", 0, 0, 0], ["Ca", "2b", 0.5, 0, 0.2837], ["Zn", "2a", 0, 0, 0.7098], ["Zn", "2b", 0.5, 0, 0.6116]], "relaxed_in": "r²SCAN", "starting_structure": "a calculated one from the Alexandria database"}, "values": {"unscreened_plasma_energy_of_free_electrons_eV": 3.42, "least_unscreened_plasma_energy_over_polarisations_eV": 1.78, "polarisation_of_plasmon_and_onset": "along b", "lowest_plasmon_eV": 9.72, "interband_onset_eV": null, "reflectance_percent": {"450 nm": 46, "550 nm": 59, "633 nm": 59, "650 nm": 61}, "permittivity_at_633_nm": {"ε1": -6.2, "ε2": 8.9}, "interband_ε2": {"0.5 eV": 68, "0.75 eV": 40, "1 eV": 29, "1.25 eV": 22, "1.5 eV": 17, "2 eV": 8.7, "3 eV": 5.4, "5 eV": 2.9}, "plasmonic_quality_−ε1/ε2_at_633_nm": 0.7, "colour_CIELAB": {"L*": 80, "a*": -4, "b*": 12, "C*": 12}, "sunlight_absorbed_by_an_opaque_piece_percent": 38, "daylight_through_a_10_nm_film_percent": 44, "width_of_hyperbolic_range_eV": 0.0, "absorption_of_a_small_sphere_in_water_um2_per_um3": {"400 to 700 nm": 37, "700 to 1350 nm": 7.0}, "mean_interband_ε2_from_800_to_2500_nm": 33}, "ground_state": {"method": "r²SCAN", "program": "dft", "energy_above_hull_meV_per_atom": 54, "magnetic_order": "ferromagnetic", "kind_of_order_is_decided_in_this_method": false}, "notes_on_the_results": {"notes": ["The free electrons' plasma energy is 3.42 eV (4.0 along a, 4.0 along b and 1.8 along c). The plasmon is given for light polarised along b, where the crystal conducts best. That polarisation's ε₁ first rises through zero at 2.98 eV, but with an ε₂ of 3.8 that is too damped to count as a plasmon. With such a loss a zero counts only if its width is under a fifth of its energy, and this one's width is 1.33 eV. The lowest zero that is sharp, or has little loss, is the plasmon at 9.72 eV.", "Up to 8 eV, the mean ε₂ of the transitions between bands has a local peak of 68 at 0.4 eV. For light polarised along b, the ε₂ of the transitions between bands is already over 1 at 0.3 eV, the lowest energy that is looked at, so no onset is given. A clear window, in which it stays under 1 just above the plasmon, is looked for only where the plasmon lies under 5 eV.", "At 633 nm, by axis, ε is −8.4 + 7.4i along a, −3.5 + 7.6i along b and −6.8 + 12i along c. Depending on the polarisation, it reflects 68% along a, 50% along b and 60% along c, a contrast of 18 points.", "Between 0.5 and 5 eV, a small sphere of it in water absorbs with its most prominent peak at 4.87 eV, where its cross-section for each volume is 140 μm² per μm³ and ε is −2.6 + 2.9i for the polarisation that absorbs most. The sphere's plasmon needs ε₁ near −3.5 and a small ε₂.", "From 0.3 eV, the lowest energy that is looked at, to 1.13 eV, ε₁ is negative for one polarisation and positive for another, and that is the widest of several such stretches. But to count as hyperbolic it has to be larger in size than ε₂ in both, and no such range is 0.05 eV wide. Within that stretch it comes nearest at 0.31 eV, where ε is −78 + 135i along a, −104 + 111i along b and 35 + 38i along c.", "The remaining notes are on the crystal's structure and ground state.", "The magnetic order is undecided, since no order with opposed spins was tried. DFT often gives a metal weak moments that the real one lacks, so this one's may not be real."]}, "run_times": {"this_property": ["r²SCAN single point with independent-particle optics (4 atoms, 1,600 k-points, 800-point k-mesh for the optics, 68 bands, k·p interpolation between the k-points, spin-polarised): 52 s on 16 vCPUs (Intel Xeon)."]}}